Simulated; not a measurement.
{"formula": "Al2O3", "space_group": "R-3c", "property": "point defect", "of": {"defect": "Ga on Al's site"}, "method": {"name": "r²SCAN supercell at one k-point, searched from several starting structures in PBEsol, corrected for its size, and set against HSE06's band edges, with the energies of the states that are stable or nearly so from a larger supercell of 190 atoms", "program": "VASP 6.6.1, with our DFT code for the band edges and the permittivity, and pydefect 0.10.1 for the correction", "known_error": "This sort of defect wasn't checked systematically, but donors' levels deeper than 0.1 eV were 0.4 eV from measured ones on average, and anion vacancies' 0.6 eV; formation energies were 0.5 eV off for Schottky and Frenkel pairs, nearly all in halides, and a like calculation of neutral oxygen vacancies was 0.8 eV off; those tests had no larger supercell."}, "notes": ["Charges from +2 to −2 were calculated, in a supercell of 80 atoms whose images lie 9.5 Å apart. There, at one mean-value k-point, away from Γ, VASP relaxed 23 defect structures with PBEsol, and then, with r²SCAN, the best at each charge that the defect held. A relaxation stops, often at its first step in the second functional, once it is predicted to gain under 4 meV more in the first or 8 meV in the second, and that gain is counted. One that runs out of steps may have up to 50 meV left. The size correction (after Kumagai and Oba) uses a static permittivity of 9.3 to 11.3 by axis.", "An electron that might trap itself beside it wasn't sought. Only the nearest neighbours are listed, so longer bonds may be left out. HSE06 often makes so wide a gap too narrow, by a few tenths of an eV or, in the widest, by over 2 eV, so levels may lie further from one edge or both than is given, and one just inside the true gap may be missed. The edges' error also passes into the formation energies of charged states, and of those with a shallow or localised carrier.", "The remaining notes are on the crystal's structure and ground state.", "The gap in r²SCAN is typically 20 to 30% too narrow, by our tests."], "caution": "Some of these results are doubtful; see the notes after them.", "values": {"host_band_gap_eV": 8.09, "stable_charges": [0, -2], "transition_levels": [{"charges": "0/-2", "above_valence_band_eV": 7.6, "below_conduction_band_eV": 0.49}], "formation_energy_with_fermi_level_at_valence_band_top_eV": {"0": 0.28, "-1": 8.13, "-2": 15.48}, "formation_energy_with_fermi_level_in_mid_gap_eV": 0.28, "growth_for_these_energies": {"favours_the_defect": "most", "chemical_potentials_from_elements_at_0_K_eV": {"Ga": -3.57, "Al": -6.62}, "in_equilibrium_with": ["solid Ga₂O₃ from the Materials Project"]}}, "structure": {"cell": {"a": 4.759, "c": 12.995}, "sites": [["Al", "12c", 0, 0, 0.1481], ["O", "18e", 0.3064, 0, 0.25]], "relaxed_in": "r²SCAN", "starting_structure": "a measured one from the Crystallography Open Database"}, "ground_state": {"method": "r²SCAN", "program": "our DFT code", "energy_above_hull_meV_per_atom": 0, "magnetic_order": "none"}, "notes_on_the_results": {"notes": ["Aligned by the mean electrostatic potential, HSE06's valence-band top lies 0.89 eV below r²SCAN's, and its conduction-band bottom 0.05 eV above r²SCAN's, whose gap is 7.16 eV with the supercell's settings. Unless it is said below, a deep level stays put while those edges move, so its depth changes by that edge's shift.", "With r²SCAN, VASP also relaxed the states that are stable or nearly so in a larger supercell, of 190 atoms whose images lie 12.7 Å apart, and corrected them likewise. That changed their energies by 0.00 eV at +1 with the hole trapped, −0.01 eV at 0, −0.10 eV at −1 and −0.36 eV at −2. The results include those changes, while the structures, the relaxation that follows a capture and any other state's energy are the first cell's. Counting from the valence-band top, the first cell alone gave (+1/0) at 0.89 eV; (0/−2) at 7.78 eV. Not all of that is settled. A still larger cell might move (0/−2) by up to as much again, either way.", "The level (0/−2) takes more than one electron at once (negative U), and there the charge −1 lies 0.25 eV higher.", "At a charge of 0, it has 6 O at 1.89 to 2.05 Å, where Al had 6 O at 1.86 to 1.97 Å. At a charge of −2, it has 6 O at 2.09 to 2.48 Å, where Al had 6 O at 1.86 to 1.97 Å, and lies 0.5 Å off the site. At a charge of +1 the defect has the localised hole. 67% of its orbital is on one O, with 13% on another O nearby. The first O's 3 bonds to Al, of 1.85 to 1.96 Å, lengthen by between 0.02 and 0.10 Å, and its bond to Ga, of 2.05 Å, lengthens by 0.32 Å. The O moves 0.20 Å relative to those neighbours.", "The following capture's numbers are only for information, and aren't settled, since the energy of one of its two charges isn't. At a charge of +1 the defect can capture an electron from the conduction-band bottom, which frees 7.21 eV. The atoms then move, by 1.8 amu^½ Å in mass-weighted distance, and give 1.45 eV to phonons, so the emission peaks at 5.76 eV. Of that relaxation, 0.46 eV is the correction for the cell's size, mostly for the ions' polarisation beyond it. The motion and its forces are only those within the cell. By the forces that set off that motion, the phonons' mean energy is 71 meV, and so the Huang–Rhys factor is 20. That makes the band 0.75 eV wide at half its height in the cold, and 0.80 eV at 300 K. The two states' parabolas cross 5.7 eV up, which is the classical barrier to capture without light. Any error in HSE06's gap passes into these energies.", "A hole traps itself beside it by 0.88 eV, and in the perfect crystal by 0.81 eV, so the defect hardly binds it, and the energy and levels at a charge of +1 aren't counted.", "These numbers aren't settled, and are only for information. With the Fermi level at the valence-band top, the formation energy came out at 0.59 eV at a charge of +2 and −0.60 eV at +1. A localised carrier's energy is from an orbital of the distorted cell without it, and moves with its band edge from r²SCAN to HSE06. Counted from the valence-band top, the runs put the level (+1/0) at 0.88 eV.", "O₂ is taken as no richer than at 1000 K and 1 bar, and all else is at 0 K. With the Fermi level less than 0.36 eV below the conduction-band bottom its energy is below zero, so it would form until it had pushed the Fermi level back."]}, "run_times": {"this_property": ["Our DFT code, r²SCAN single point (10 atoms, 100 k-points): 6 s on 4 vCPUs (Intel Xeon).", "Our DFT code, HSE06 single point with band energies (10 atoms, 4×4×4 k-mesh, bands at 1 k-point): 9 s on 16 vCPUs (AMD EPYC).", "Our DFT code, r²SCAN single point with band energies (10 atoms, 6×6×6 k-mesh, bands at 4 k-points): 5 s on 4 vCPUs (Intel Xeon).", "Our DFT code, r²SCAN DFPT Γ-point phonons, permittivity and Born charges with their ground state (10 atoms, 100 k-points, 100-point k-mesh for the density and further k-points of its own for the field's response): 9 s on 16 vCPUs (AMD EPYC).", "pydefect, finite-size charge corrections, 33 runs: 2 to 3 s each on 4 vCPUs, summing to 75 s.", "Its runs, timed or not, include those on the perfect crystal, and any on an element, but not those behind its hull of competing phases."]}}